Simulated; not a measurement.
{"formula": "ZnNiVO4", "space_group": "Imma", "property": "orbital make-up of the electronic states", "method": {"name": "r²SCAN+U (U = 2.4 eV on Ni and 1 eV on V), with Löwdin's projections of the states", "program": "our DFT code", "known_error": "In our tests on eleven compounds of Cr to Ni, VASP's U, which acts on other orbitals than our DFT code's, gave the d states 1 to 9 points more of the valence edge, in one made the lowest empty state another band's, and moved the d states' centre up by up to 0.4 eV and the anion's p down by up to 0.6 in the five where those were compared, while another choice of orbitals often changes a share by 10 to 60% of itself."}, "notes": ["Our DFT code projects the states on free atoms' orbitals, made orthogonal by Löwdin's method, and our own script averages over energy, so counts and shares are approximate.", "A shell's centre is the mean energy of the middle 80% of its filled states, over all its element's atoms, and its marks are the means around their 10% and 90% points. Its count includes its share of the bonds, so a formally empty shell has one too.", "What a shell has below the lowest energy that is counted, as in the 2s bands of N, O and F, is left out, so its count can be short.", "In our tests against measurement (in arXiv:1505.05245 and arXiv:2007.11150), r²SCAN put the d states of Zn and Cd 1.6 to 3.2 eV too high.", "Energies are from the valence-band top, and states are counted down to −12 eV, or −17 for Zn 3d. A shell may have gaps between its marks, so its centre is a mean and needn't be a level. Weight in a distant band can pull a mark far out, and the centre too.", "The U lowers the filled states of the shell that it acts on and raises the empty ones, so these figures depend on its size.", "The shares of the highest filled and the lowest empty state are means over any states that are degenerate with them. Those within 0.3 eV can differ, since a flatter band nearby can outweigh that state.", "The rest of the states lies in shells that aren't named, such as most elements' outer s, or in no orbital, as between the atoms. Most metals' empty p shells aren't projected on, so their neighbours' counts and shares take in part of that weight.", "The remaining notes are on the crystal's structure and ground state.", "In our tests on oxides, the gap in r²SCAN with a U missed measured ones by 0.5 eV on average, and was about as often too wide as too narrow.", "r²SCAN+U can choose the wrong magnetic order, or give one to a crystal that really has none."], "caution": "The crystal's structure or ground state is in some doubt; see the notes after the results.", "values": {"filled_shells": {"Zn 3d": {"electrons_per_atom": 9.9, "centre_eV": -5.35, "lower_mark_eV": -6.4, "upper_mark_eV": -3.2}, "Ni 3d": {"electrons_per_atom": 8.2, "centre_eV": -3.12, "lower_mark_eV": -5.9, "upper_mark_eV": -1.4}, "V 3d": {"electrons_per_atom": 2.9, "centre_eV": -3.42, "lower_mark_eV": -6.4, "upper_mark_eV": -0.2}, "O 2p": {"electrons_per_atom": 5.1, "centre_eV": -3.87, "lower_mark_eV": -6.4, "upper_mark_eV": -1.4}}, "shares_within_0.3_eV_of_the_valence_band_top_percent": {"V 3d": 69, "O 2p": 26, "Ni 3d": 1, "Zn 3d": 1, "the rest": 2}, "shares_within_0.3_eV_of_the_conduction_band_bottom_percent": {"V 3d": 78, "O 2p": 16, "Ni 3d": 1, "the rest": 5}, "shares_of_the_highest_filled_state_percent": {"V 3d": 61, "O 2p": 34, "Ni 3d": 2, "Zn 3d": 1, "the rest": 2}, "shares_of_the_lowest_empty_state_percent": {"V 3d": 78, "O 2p": 13, "Ni 3d": 1, "the rest": 8}, "other_spins_edge_below_the_valence_band_top_eV": 1.05, "other_spins_edge_above_the_conduction_band_bottom_eV": 0.73, "top_and_bottom_have_opposite_spins": false}, "structure": {"cell": {"a": 5.912, "b": 5.967, "c": 8.238}, "sites": [["Zn", "4e", 0, 0.25, 0.6306], ["Ni", "4c", 0.25, 0.25, 0.25], ["V", "4a", 0, 0, 0], ["O", "8h", 0, 0.0138, 0.2269], ["O", "8i", 0.2223, 0.25, 0.9986]], "relaxed_in": "r²SCAN+U (U = 2.4 eV on Ni and 1 eV on V)", "starting_structure": "a calculated one from the Alexandria database"}, "ground_state": {"method": "r²SCAN+U", "program": "our DFT code", "energy_above_hull_meV_per_atom": 0, "magnetic_order": "ferromagnetic"}, "notes_on_the_results": {"notes": ["The remaining notes are on the crystal's structure and ground state.", "The electrons with a U may settle in several states, and this is the lowest that a search found in this cell."]}, "run_times": {"this_property": ["Our DFT code, r²SCAN+U single point with density of states (14 atoms, 6×6×6 k-mesh, 13×13×13 k-mesh for the density of states, spin-polarised): 53 s on 16 vCPUs (AMD EPYC)."]}}